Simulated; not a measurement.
{"formula": "Cs2WS4", "space_group": "Pnma", "property": "surface energy and band edges", "of": {"face": "(1 0 1)", "termination": "Cs, with 2 S at 0.54 Å and S at 1.37 Å beneath it as cut"}, "method": {"name": "r²SCAN+rVV10 on a slab, with HSE06 for the band edges that are marked so", "program": "dft", "known_error": "In our tests on ten faces, ionisation energies were on average 0.4 eV off in HSE06 and 0.8 in r²SCAN, and up to 1.1 and 1.7 too low (MgO), and seven faces' affinities 0.3 and 0.4 eV off on average, and up to 0.9 and 1.2; the surface energy is untested."}, "notes": ["The band edges are the crystal's own, and leave out the face's states in the gap.", "The cut isn't flat, but goes round some atoms.", "The cut breaks 17.1 Cs–S (3.52 to 3.74 Å) bonds per nm², for the two new faces together.", "The slab is bare and stoichiometric. A learned potential (PET-OMat) chose its cut and starting positions, from which r²SCAN+rVV10 relaxed it, with its middle held. A reconstruction may have been missed.", "The values leave out spin–orbit coupling.", "The remaining notes are on the crystal's structure and ground state.", "The gap in r²SCAN+rVV10 is typically 20 to 30% too narrow, by our tests."], "values": {"surface_energy_J_per_m2": 0.28, "ionisation_energy_eV": 5.23, "electron_affinity_eV": 2.82, "ionisation_energy_hse06_eV": 5.57, "electron_affinity_hse06_eV": 2.56, "gap_at_face_eV": 2.14, "filled_surface_states_above_valence_top_eV": 0.27, "tensile_surface_stress_averaged_over_directions_N_per_m": 0.0, "outer_atoms_move_out_from_slab_middle_A": {"Cs": -0.33}}, "structure": {"cell": {"a": 10.023, "b": 7.22, "c": 12.746}, "sites": [["Cs", "4c", 0.0371, 0.25, 0.1687], ["Cs", "4c", 0.3409, 0.25, 0.8964], ["W", "4c", 0.2512, 0.25, 0.5784], ["S", "4c", 0.2085, 0.25, 0.4098], ["S", "4c", 0.4677, 0.25, 0.6066], ["S", "8d", 0.1618, 0.0034, 0.6492]], "relaxed_in": "r²SCAN+rVV10", "starting_structure": "a measured one from the Crystallography Open Database", "slab": {"atoms": 84, "thickness_A": 23.6, "surface_cell": {"a": 7.22, "b": 16.22, "gamma": 90.0}}}, "ground_state": {"method": "r²SCAN+rVV10", "program": "dft", "energy_above_hull_meV_per_atom": 0, "magnetic_order": "none"}, "notes_on_the_results": {"notes": ["Another cut of this face gives 0.27 J/m²."]}, "run_times": {"this_property": ["The learned potential PET-OMat, first guess at the structure, which DFT may not use (28 atoms): 10 s on 4 vCPUs (AMD EPYC).", "The learned potential PET-OMat, screening and relaxations of candidate slabs, 3 runs (at most 128 atoms): from 82 s (1 face) to 9.6 min (13 faces) on 16 vCPUs, summing to 13 min.", "r²SCAN+rVV10 relaxation in a fixed cell (28 atoms, 6 k-points, cell with vacuum, 6 steps): 95 s on 4 vCPUs (Intel Xeon 6975P-C).", "r²SCAN+rVV10 relaxation in a fixed cell, 9 runs (cell with vacuum): from 40 s (56 atoms, 3 k-points, 5 steps) to 94 s (84 atoms, 6 k-points, 5 steps) on 16 vCPUs (AMD EPYC), summing to 8.7 min.", "r²SCAN+rVV10 single point, 4 runs (28 atoms): from 26 s (4 k-points, cell with vacuum) to 58 s (6 k-points, cell with vacuum) on 4 vCPUs, summing to 2.4 min.", "r²SCAN+rVV10 single point, 14 runs: from 12 s (28 atoms, 24 k-points) to 62 s (84 atoms, 6 k-points, cell with vacuum) on 16 vCPUs (AMD EPYC), summing to 7.2 min.", "r²SCAN+rVV10 single point with band energies, 6 runs: from 12 s (28 atoms, 18 k-points, bands at 1 k-point) to 2.2 min (84 atoms, 6 k-points, bands at 14 k-points, cell with vacuum) on 16 vCPUs (AMD EPYC), summing to 8.9 min.", "r²SCAN+rVV10 single point with band energies (28 atoms, 12 k-points, bands at 1 k-point): 25 s on 4 vCPUs (AMD EPYC).", "HSE06 single point with band energies (28 atoms, 8 k-points, bands at 1 k-point): 24 s on 32 vCPUs (AMD EPYC).", "HSE06 single point, 5 runs (cell with vacuum): from 39 s (28 atoms, 4 k-points) to 1.7 min (56 atoms, 2 k-points) on 16 vCPUs (AMD EPYC), summing to 5.4 min.", "Together these used 12 vCPU-hours.", "These runs were for 5 cuts of its faces together."]}}